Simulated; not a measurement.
{"formula": "Rb2Hg2TeO6", "space_group": "C2/m", "property": "refractive index and optical absorption", "method": {"name": "r²SCAN by independent particles, moved to HSE06's gap, without excitons, local fields, phonons or spin–orbit coupling", "program": "dft", "known_error": "In our tests on 54 crystals with direct gaps over 1.2 eV, it missed the refractive index measured below the gap by 3% on average, while Abbe numbers were about a quarter too high, and absorption near the edge was often only half the measured."}, "notes": ["If p, d or f levels of Hg and Te form a band edge, spin–orbit coupling mixes them, which can brighten a weak or forbidden transition, though not one that parity forbids, and can shrink the spread between polarisations.", "The onsets share the error of HSE06's gap. In our tests on 150 semiconductors to which it gave 1 to 4 eV, HSE06 missed the measured gap by 0.3 eV on average, and was up to about 1 eV too narrow in ionic ones."], "caution": "Some of these results are doubtful; see the notes after them.", "structure": {"cell": {"a": 6.096, "b": 9.862, "c": 6.935, "beta": 112.34}, "sites": [["Rb", "4g", 0, 0.1803, 0], ["Hg", "4h", 0, 0.3322, 0.5], ["Te", "2c", 0, 0, 0.5], ["O", "4i", 0.2191, 0, 0.3492], ["O", "8j", 0.1906, 0.1406, 0.685]], "relaxed_in": "r²SCAN", "starting_structure": "a guess, made by putting other elements into a known structure and scaling its cell"}, "values": {"refractive_index_at_long_wavelengths": 1.94, "electronic_permittivity": 3.75, "refractive_index_at_589_nm": 2.01, "refractive_index_at_589_nm_by_polarisation": {"at 11° from c": 1.89, "at 11° from a": 2.05, "along b": 2.09}, "birefringence_at_long_wavelengths": 0.17, "birefringence_at_589_nm": 0.204, "abbe_number": null, "onset_of_direct_absorption_at_1_per_μm_eV": 2.63, "onset_above_band_gap_eV": 0.69, "onset_of_direct_absorption_at_10_per_μm_eV": 3.88, "direct_absorption_at_589_nm_per_μm": 0.069, "efficiency_of_an_ideal_solar_cell_0.5_μm_thick_by_direct_absorption_percent": 7.9}, "ground_state": {"method": "r²SCAN", "program": "dft", "energy_above_hull_meV_per_atom": 34, "magnetic_order": "none"}, "notes_on_the_results": {"notes": ["Every transition is moved up by 0.94 eV, which makes the least direct gap 1.94 eV, as in HSE06. That is also its band gap.", "The transition across r²SCAN's least direct gap, at Γ, is forbidden or nearly so: its Kane energy 2|p|²/m is under 0.01 eV. The first transition at that point whose mean Kane energy is 1 eV or more lies 1.54 eV higher.", "Direct absorption that is under 1 per μm, but can still matter in a thick piece, begins at the least direct gap of 1.94 eV.", "Some polarisation reaches 1 per μm at 2.57 eV, and at 3.52 eV all of them do, a spread of 0.95 eV. The first polarisation lies at 9° from a and the last nearly perpendicular to the ab plane, 74° apart.", "Up to 9 eV, the mean ε₂, smoothed by 0.1 eV, has peaks of 2.1 at 4.6 eV, 2.3 at 6.3 eV, 2.4 at 7.4 eV and 2.5 at 8.0 eV.", "Light of 589 nm lies above the direct gap, so the index there is the real part of a complex one, which we haven't tested and which can change fast with the wavelength. The mean index rises by 0.0799 from 656 to 486 nm, for an Abbe number of 12.7, which doesn't count, since the crystal absorbs at or near those wavelengths.", "Sunlight (AM1.5G) offers 15.9 mA/cm² above the band gap of 1.94 eV, of which a film 500 nm thick on a mirror, with no reflection at its front, absorbs 5.3. With only the radiative loss of a perfect absorber with that gap, a film's efficiency would be 7.9%.", "The remaining notes are on the crystal's structure and ground state.", "At its size, the gap in r²SCAN is typically 20 to 40% too narrow, by our tests, and can be under half the real one."]}, "run_times": {"this_property": ["HSE06 single point with band energies (11 atoms, 100 k-points, bands at 5 k-points): 29 s on 16 vCPUs (Intel Xeon).", "r²SCAN single point with independent-particle optics (11 atoms, 100 k-points, 94 bands, k·p interpolation between the k-points): 37 s on 4 vCPUs (AMD EPYC).", "r²SCAN single point with independent-particle optics (11 atoms, 100 k-points, 1 k-point for the optics, 16 empty bands): 20 s on 4 vCPUs (Intel Xeon).", "Together these used 12 vCPU-minutes."]}}